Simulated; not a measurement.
{"formula": "C6H9NO3", "space_group": "Pca2_1", "property": "orbital make-up of the electronic states", "method": {"name": "r²SCAN+rVV10, with Löwdin's projections of the states", "program": "our DFT code", "known_error": "In our tests on 61 crystals, our DFT code and VASP agreed within 0.05 eV on a centre and 1 point on a share nine times in ten, but another choice of orbitals often changes a share by 10 to 60% of itself, and typically moves a centre by 0.1 eV, or by 0.3 for an early metal's d and 0.7 for a metal's p."}, "notes": ["Our DFT code projects the states on free atoms' orbitals, made orthogonal by Löwdin's method, and our own script averages over energy, so counts and shares are approximate.", "A shell's centre is the mean energy of the middle 80% of its filled states, over all its element's atoms, and its marks are the means around their 10% and 90% points. Its count includes its share of the bonds, so a formally empty shell has one too.", "Energies are from the valence-band top, and states are counted down to −12 eV. A shell may have gaps between its marks, so its centre is a mean and needn't be a level. Weight in a distant band can pull a mark far out, and the centre too.", "The shares of the highest filled and the lowest empty state are means over any states that are degenerate with them. Those within 0.3 eV can differ, since a flatter band nearby can outweigh that state.", "The rest of the states lies in shells that aren't named, such as most elements' outer s, or in no orbital, as between the atoms.", "The remaining notes are on the crystal's structure and ground state.", "In a crystal of molecules, the gap in r²SCAN+rVV10 was typically 35 to 45% narrower than by G₀W₀ in our tests."], "caution": "Some of these results are doubtful; see the notes after them.", "structure": {"cell": {"a": 8.628, "b": 9.992, "c": 7.579}, "sites": [["C", "4a", -0.0014, 0.1732, 0], ["C", "4a", 0.0041, 0.7969, 0.697], ["C", "4a", 0.0359, 0.3015, 0.8962], ["C", "4a", 0.0487, 0.2754, 0.7008], ["C", "4a", 0.1523, 0.8911, 0.4387], ["C", "4a", 0.1419, 0.5725, 0.2391], ["H", "4a", 0.027, 0.8882, 0.7717], ["H", "4a", 0.0957, 0.1057, 0.9721], ["H", "4a", 0.0957, 0.7255, 0.73], ["H", "4a", 0.1059, 0.244, 0.2423], ["H", "4a", 0.1376, 0.5589, 0.5083], ["H", "4a", 0.1459, 0.343, 0.943], ["H", "4a", 0.153, 0.9114, 0.2968], ["H", "4a", 0.169, 0.9863, 0.5062], ["H", "4a", 0.2512, 0.8268, 0.4685], ["O", "4a", 0.0604, 0.6469, 0.1144], ["O", "4a", 0.1311, 0.2002, 0.6225], ["O", "4a", 0.2471, 0.4989, 0.1935], ["N", "4a", 0.0859, 0.5984, 0.3986]], "relaxed_in": "r²SCAN+rVV10", "starting_structure": "a measured one from the Crystallography Open Database"}, "values": {"filled_shells": {"C 2p": {"electrons_per_atom": 2.6, "centre_eV": -4.09, "lower_mark_eV": -8.5, "upper_mark_eV": -1.4}, "H 1s": {"electrons_per_atom": 0.7, "centre_eV": -4.35, "lower_mark_eV": -10.2, "upper_mark_eV": -1.5}, "O 2p": {"electrons_per_atom": 4.5, "centre_eV": -3.43, "lower_mark_eV": -8.0, "upper_mark_eV": -0.5}, "N 2p": {"electrons_per_atom": 3.8, "centre_eV": -4.76, "lower_mark_eV": -9.7, "upper_mark_eV": -0.2}}, "shares_within_0.3_eV_of_the_valence_band_top_percent": {"N 2p": 40, "O 2p": 36, "C 2p": 17, "H 1s": 6, "the rest": 2}, "shares_within_0.3_eV_of_the_conduction_band_bottom_percent": {"C 2p": 56, "O 2p": 30, "H 1s": 6, "N 2p": 2, "the rest": 6}, "shares_of_the_highest_filled_state_percent": {"N 2p": 45, "O 2p": 28, "C 2p": 19, "H 1s": 7, "the rest": 2}, "shares_of_the_lowest_empty_state_percent": {"C 2p": 55, "O 2p": 28, "H 1s": 9, "N 2p": 2, "the rest": 7}}, "ground_state": {"method": "r²SCAN+rVV10", "program": "our DFT code", "energy_above_hull_meV_per_atom": 141, "magnetic_order": "none"}, "notes_on_the_results": {"notes": ["What a shell has below the lowest energy that is counted, as in the 2s bands of N, O and F, is left out, so its count can be short. That limit may run through a band here, so the marks and centres of H 1s may depend on it.", "The remaining notes are on the crystal's structure and ground state.", "Its volume ends 8% smaller than in the measured structure from which it began. The calculation leaves out thermal and zero-point expansion."]}, "run_times": {"this_property": ["Our DFT code, r²SCAN+rVV10 single point with density of states (76 atoms, 36 k-points, 336-point k-mesh for the density of states): 7.2 min on 16 vCPUs (Intel Xeon)."]}}